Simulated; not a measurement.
{"molecule": "Hf(CH2Ph)Cl3", "what": "The cross section and rate for the ionisation of (benzyl)trichlorohafnium by electrons, with its polarisability, in the gas", "formula": "C7H7Cl3Hf", "ligands": {"CH2Ph": "benzyl"}, "about": "Each species is calculated as one molecule in vacuum, in its lowest form found. Molecules are chosen to fill series, and some have never been made.", "note": "Hf(CH2Ph)Cl3 has 1 further Hf–C contact at a bonding distance (2.53 Å).", "series": ["The ions of M(CH2Ph)Cl3, in the gas", "The ions of HfCl3X, in the gas"], "method": {"structure": "The lowest form found of the neutral, a singlet, from starts that the learned potential OrbMol-v2 proposed. It was relaxed in ωB97X-D3(BJ), in PySCF.", "cross_section": "The binary-encounter-Bethe (BEB) model of Kim and Rudd (Phys. Rev. A 50, 3954), a formula with no fitted constant, on the binding and kinetic energies of Hartree–Fock orbitals from PySCF 2.15.1. Those are in def2-TZVP. The level with the largest share (96%) of the orbital that ωB97X-D3(BJ)'s ion lacks is moved to ωB97M-V's vertical ionisation energy, as is any that lies above that, and the others keep Hartree–Fock's energies, which are often too deep. The rates depend strongly on those levels, so they're rougher than the peak. It's the total over all the ions that a collision gives, but leaves out excitation followed by autoionisation. Orbitals of like energies are listed together. Atoms beyond Ne have that basis uncontracted, and SBKJC core potentials, after Huo and Kim (Chem. Phys. Lett. 319, 576). Ionisation from those cores is left out.", "on_G₀W₀'s_levels": "The same sum, on ωB97X-D3(BJ)'s orbitals in that basis, with their binding energies from PySCF's G₀W₀ (density-fitted, by analytic continuation), and with no level moved. Each estimates a band of the photoelectron spectrum, without spin–orbit coupling, though beyond about 20 eV a real band often breaks up into satellites. Levels that DFT puts deeper than 40 eV only keep DFT's energies, and are marked so. A level's make-up is Löwdin's, in the free atoms' orbitals.", "dipole_and_polarisability": "ωB97M-V without its VV10 term, in PySCF, with all electrons in x2c-TZVPPall and diffuse functions. The polarisability is the electronic part alone, from the dipole in small static fields."}, "checks_against_measurements": ["On 1 measured peak cross section of a transition metal's compound, BEB on Hartree–Fock's levels is off by 0.30 Å² (2.0%), but that is too few to judge. BEB on G₀W₀'s levels is off by 9.7%.", "The rates, and the cross sections away from the peak, aren't checked.", "On 23 measured first photoelectron bands of transition metals' compounds (mostly closed shells), G₀W₀ is off by a mean of 0.25 eV (2.6%) and at most 0.7 eV, which passes the limit of 5% that was set beforehand. Their deeper levels aren't checked.", "On 16 measured polarisabilities (of hydrides, halides, three metallocenes and OsO4), ωB97M-V is off by a mean of 0.31 Å³ (3.6%), which passes the limit of 6% that was set beforehand, as do its trends. It had no case like this one, so this counts as unchecked."], "vertical_ionisation_energy_eV": {"ωB97M-V": 8.59, "PBE0-D3(BJ)": 8.44, "r²SCAN-D4": 8.34, "B2GP-PLYP-D3(BJ)": 8.58}, "Hartree–Fock_orbitals_[binding_eV,kinetic_eV,electrons]": [[9.0, 30.6, 2, "moved to the ionisation energy"], [10.1, 28.2, 2], [11.6, 28.1, 2], [12.2, 23.6, 2], [12.6, 24.3, 4], [13.0, 22.6, 4], [13.3, 22.0, 2], [13.7, 26.4, 4], [14.1, 32.6, 4], [14.4, 29.5, 2], [15.4, 28.0, 4], [16.3, 32.4, 2], [16.7, 32.3, 2], [18.1, 35.1, 4], [19.5, 27.3, 2], [22.3, 37.7, 2], [23.3, 38.1, 2], [25.5, 39.3, 2], [28.4, 42.0, 2], [28.8, 16.4, 4], [29.1, 30.5, 2], [29.4, 24.7, 2], [32.3, 38.8, 2], [46.5, 43.0, 6], [83.1, 33.2, 2], [306.5, 435.9, 14]], "BEB_cross_section_Å²": {"10 eV": 0.281, "12 eV": 0.983, "15 eV": 3.65, "20 eV": 9.77, "30 eV": 18.3, "50 eV": 25.5, "70 eV": 26.9, "100 eV": 26.2, "200 eV": 20.6, "500 eV": 12.0, "1000 eV": 7.27}, "its_peak": {"eV": 74, "Å²": 27.0}, "BEB_rate_coefficient_for_Maxwellian_electrons_m³_per_s": {"kT = 2 eV": {"value": 6.6e-16, "with_the_methods'_highest_and_lowest_ionisation_energies": [6.6e-16, 7.2e-16]}, "kT = 3 eV": {"value": 5.3e-15, "with_the_methods'_highest_and_lowest_ionisation_energies": [5.3e-15, 5.5e-15]}, "kT = 5 eV": {"value": 3.5e-14, "with_the_methods'_highest_and_lowest_ionisation_energies": [3.5e-14, 3.6e-14]}, "kT = 10 eV": {"value": 1.8e-13, "with_the_methods'_highest_and_lowest_ionisation_energies": [1.8e-13, 1.9e-13]}}, "on_G₀W₀'s_levels": {"G₀W₀_levels_[binding_eV,kinetic_eV,electrons,make-up]": [[8.6, 32.4, 2, "77% C 2p"], [9.9, 30.1, 2, "89% C 2p"], [10.9, 27.3, 2, "61% Cl 3p, 35% C 2p"], [11.3, 24.4, 2, "86% Cl 3p"], [11.6, 25.6, 4, "72% Cl 3p, 22% C 2p"], [12.1, 23.6, 4, "80% Cl 3p"], [12.4, 23.0, 2, "81% Cl 3p"], [12.6, 27.0, 2, "71% Cl 3p"], [12.8, 34.7, 4, "59% C 2p"], [12.9, 27.1, 2, "74% Cl 3p"], [13.3, 25.1, 2, "73% Cl 3p"], [14.0, 30.1, 4, "68% C 2p, 20% H 1s"], [14.6, 30.4, 2, "78% C 2p"], [15.1, 33.0, 2, "72% C 2p, 24% H 1s"], [16.2, 35.4, 4, "66% C 2p, 20% H 1s"], [17.6, 28.1, 2, "59% C 2p, 27% H 1s"], [19.5, 37.9, 2, "49% C 2p, 28% C 2s"], [20.4, 38.6, 2, "53% C 2p, 29% C 2s"], [21.9, 40.2, 2, "46% C 2s, 32% C 2p"], [23.9, 15.9, 2, "90% Cl 3s"], [24.2, 42.8, 2, "59% C 2s, 27% C 2p"], [24.5, 23.9, 2, "63% Cl 3s"], [24.5, 31.3, 2, "37% Cl 3s, 35% C 2s"], [24.6, 17.8, 2, "78% Cl 3s"], [27.2, 39.3, 2, "72% C 2s"], [42.2, 43.0, 6, "97% Hf 5p", "DFT's"], [74.5, 33.6, 2, "97% Hf 5s", "DFT's"], [280.4, 435.4, 14, "99% C 1s", "DFT's"]], "BEB_cross_section_Å²": {"10 eV": 0.266, "12 eV": 1.2, "15 eV": 5.14, "20 eV": 12.4, "30 eV": 22.2, "50 eV": 29.7, "70 eV": 31.0, "100 eV": 29.8, "200 eV": 23.2, "500 eV": 13.4, "1000 eV": 8.08}, "its_peak": {"eV": 70, "Å²": 31.0}, "BEB_rate_coefficient_for_Maxwellian_electrons_m³_per_s": {"kT = 2 eV": 8.4e-16, "kT = 3 eV": 6.8e-15, "kT = 5 eV": 4.4e-14, "kT = 10 eV": 2.2e-13}, "agreement": "Its first level, at 8.65 eV, is 1% above ωB97M-V's vertical ionisation energy. Its peak is 15% above that on Hartree–Fock's levels, and its rate at kT = 3 eV is 29% above theirs."}, "in_ωB97M-V": {"dipole_moment_D": 3.78, "mean_polarisability_Å³": 23.8}, "atoms_in_ωB97X-D3(BJ)_Å": "Hf 0.000 0.000 0.000; C -1.162 -1.566 2.139; C -2.234 -1.103 2.914; C -3.512 -1.035 2.371; C -3.724 -1.441 1.047; C -2.666 -1.893 0.269; C -1.357 -1.983 0.801; C -0.185 -2.213 -0.076; H -0.163 -1.638 2.585; H -2.056 -0.792 3.946; H -4.347 -0.663 2.971; H -4.726 -1.384 0.614; H -2.836 -2.190 -0.770; H 0.665 -2.702 0.422; H -0.417 -2.681 -1.041; Cl 1.814 0.433 1.399; Cl 0.623 0.487 -2.190; Cl -1.774 1.489 0.451", "run_times": ["ωB97X-D3(BJ) relaxations of a neutral species, with its vibrations, and its single points in four functionals and with spin–orbit coupling, and its ions at that structure, its Hartree–Fock orbitals and its dipole in small fields, in PySCF (18 atoms): 1,683 s on 16 vCPUs (AMD EPYC).", "ωB97X-D3(BJ) single points of a neutral and its cation, with the neutral's Hartree–Fock orbitals and G0W0 levels, in PySCF (18 atoms): 638 s on 16 vCPUs (AMD EPYC)."]}